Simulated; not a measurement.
{"formula": "Cs2NbF6", "space_group": "P-3m1", "property": "lattice thermal conductivity", "of": {"temperature_K": 300}, "method": {"name": "the phonons' Boltzmann equation with three-phonon, four-phonon and isotope scattering but none by spins, and wave-like tunnelling between branches, on forces from r²SCAN", "program": "The DFT code, phono3py 4.13 and FourPhonon 1.3, with our own scripts for the force constants", "known_error": "Our test against measurement left out runs that failed such a check."}, "notes": ["The crystal is taken as perfectly ordered, and any mixing of its elements on one kind of site, as in a solid solution, would usually lower the conductivity, and greatly if their masses differ widely.", "The forces are those of the antiferromagnetic state that was calculated, at 0 K. Heat that the spins carry is left out, and so is their scattering of phonons. That scattering would lower the lattice's part, above all where the spins are disordered. In our test at 300 K, MnF₂, MnO and MnTe, and NiO and Fe₂O₃ with a U, came out at 0.7 to 1.4 times their measured conductivities, but Cr₂O₃ at 3.4 times.", "Wavevectors q are in the reciprocal axes of the conventional cell.", "The remaining notes are on the crystal's structure and ground state.", "r²SCAN can choose the wrong magnetic order, or give one to a crystal that really has none."], "caution": "Some of these results are doubtful; see the notes after them.", "structure": {"cell": {"a": 6.422, "c": 4.855}, "sites": [["Cs", "2d", "1/3", "2/3", 0.3003], ["Nb", "1a", 0, 0, 0], ["F", "6i", 0.1532, 0.8468, 0.7888]], "relaxed_in": "r²SCAN", "starting_structure": "a calculated one from the Materials Project"}, "values": {"conductivity_W_per_m_K": null}, "ground_state": {"method": "r²SCAN", "program": "dft", "energy_above_hull_meV_per_atom": 0, "magnetic_order": "antiferromagnetic", "kind_of_order_is_decided_in_this_method": false}, "notes_on_the_results": {"notes": ["Those differ slightly, which adds to the error of any difference between the runs, and can by itself fail a check.", "The conductivity isn't settled, since the fitted force constants miss the harmonic forces by 7.4%, where the limit is 5%. That is a failure of the fit, which in a magnet or a metal can come of the electrons changing their state as the atoms move.", "The fitted force constants miss the cubic forces by 31.7%, where the limit is 25%. That is a failure of the fit, which in a magnet or a metal can come of the electrons changing their state as the atoms move. Its phonons' widths are on average 11.7% of their frequencies, where we trust this perturbation theory only up to 8%. Without four-phonon scattering, whose calculated rates are unsure once they are so high, the mean width would be 4.5%. The solution itself came to 0.80 W/(m K), as a mean over directions. That and the figures below may be far off, and count as no values. In our tests, crystals that were too anharmonic mostly came out at 0.4 to 0.9 times their measured conductivities, but CuI at 4 times. The force constants were fitted to the forces in 52 randomly displaced supercells, with Born charges found by perturbation theory with PBEsol+U, on the crystal as relaxed in that, with a U of 3.5 eV on Nb.", "By direction, the solution came to 0.85 W/(m K) in the plane of a and b, and 0.72 along c.", "The heat capacity is 1.93 MJ/(m³ K). In displacements as large as classical thermal motion's, the cubic forces are 25% of the harmonic ones. The strongest bonds set that figure, which says little of a loosely held atom. Over all the modes, most of which carry little heat, the phonons' widths are on average 11.7% of their frequencies, and would be 4.5% without four-phonon scattering. Four-phonon collisions make 24% of the scattering of those that carry the heat.", "Half of the heat is carried by phonons below 39 cm⁻¹, and nine tenths below 183, in a spectrum that reaches 582 and whose widest gap runs from 385 to 455. Half is carried by free paths of over 5.4 nm, in modes that hold 1.7% of the heat capacity. Half is carried by phonons that are faster than 1.6 km/s, and half by those that live longer than 3.2 ps. These medians follow whichever modes still carry the heat, so more scattering can raise them.", "By frequency, in steps of 50 cm⁻¹ from zero, the shares of the heat are 65, 22, 2, 1, 1, 1, 0 and 2%, with 5% above 400. By branch, counted from the lowest at each wavevector, the first 6 carry 19, 23, 31, 3, 3 and 4%, and the other 21 together 17%.", "These are the 8 modes with the largest shares of the heat on this mesh of 1,053 wavevectors, each with its number of equivalent wavevectors, its frequency, speed and lifetime, and their joint share: branch 3 at q = (1/9, 0, 0), ×6, 20 cm⁻¹, 3.0 km/s, 10 ps, 4.0%; branch 3 at q = (0, 1/9, 1/13), ×6, 27 cm⁻¹, 3.1 km/s, 8.3 ps, 2.8%; branch 3 at q = (0, 0, 1/13), ×2, 14 cm⁻¹, 2.6 km/s, 32 ps, 2.7%; branch 2 at q = (1/9, 0, 0), ×6, 13 cm⁻¹, 1.9 km/s, 15 ps, 2.5%; branch 3 at q = (1/9, 1/9, 1/13), ×12, 38 cm⁻¹, 2.8 km/s, 4.1 ps, 1.9%; branch 3 at q = (1/9, 0, 1/13), ×6, 25 cm⁻¹, 2.8 km/s, 6.5 ps, 1.8%; branch 1 at q = (1/9, 0, 0), ×6, 11 cm⁻¹, 1.6 km/s, 16 ps, 1.8%; branch 1 at q = (1/9, 0, 1/13), ×6, 14 cm⁻¹, 1.9 km/s, 14 ps, 1.6%. The modes nearest Γ also stand for the longer waves that the mesh misses, so their shares, and those of the lowest frequencies, depend on the mesh. The four-phonon rates are sampled at random, so the lifetime and share of a mode that is scattered mostly that way can be far off.", "It would be 40% higher without four-phonon scattering, the same with one isotope of each element, and the same by relaxation times. Tunnelling between modes gives 25% of it, or 0.20 W/(m K), which is left out of the shares of the heat above. Our own correction for the longest sound waves, which phono3py's mesh samples poorly, gives 7% of the conductivity. In grains of 100 nm, whose walls scatter every phonon, it is 0.75 W/(m K), or 94% as much. That includes 0.20 W/(m K) of tunnelling, which was calculated again with the walls' scattering added to the modes' widths. Of the heat in those grains, tunnelling aside, half is carried below 42 cm⁻¹ and nine tenths below 217, and the lowest three branches carry 71%. With tunnelling, the conductivity within such a grain is 0.79 W/(m K) along a, 0.79 along b and 0.66 along c. Tunnelling isn't calculated again for the mean values without four-phonon scattering and with one isotope of each element, but is held at 0.20 W/(m K).", "By the fitted force constants, the lowest optical mode at Γ is 61 cm⁻¹, moving the atoms mostly along c, with 100% of its kinetic energy on Cs; and the lowest mode of the waves that double the cell, at M, is 39 cm⁻¹, moving the atoms mostly perpendicular to c, with 48% of its kinetic energy on Cs, 26% on F and 25% on Nb. Under 40 cm⁻¹ the fit can be off by tens of cm⁻¹, and can hide a weak instability. A mode can be low because its atoms are heavy, so these shares needn't show which atom is held most loosely.", "At 300 K its phonons are strongly damped. Heat then also shifts their frequencies, which is left out, and can change the value by a third or more.", "A separate calculation of its harmonic spectrum, by frozen waves, found no imaginary mode at its own wavevectors.", "The remaining notes are on the crystal's structure and ground state.", "Learned potentials relaxed some other structures of this formula and put them higher, and DFT didn't calculate them, so one may still be lower.", "The magnetic order is undecided, since the lowest states are too close to rank with confidence.", "The gap depends on the order: in r²SCAN and on the same k-points, another state, with a net moment of 1.0 μB per formula unit, has a gap that is 0.08 eV narrower.", "Without a U, the gap in r²SCAN of a compound with moments on an open d shell can be several times too narrow."]}, "run_times": {"this_property": ["Drawing of randomly displaced supercells: 2 s on 4 vCPUs (Intel Xeon).", "r²SCAN single point, 55 runs (spin-polarised): from 25 s (54 atoms, 6 k-points) to 3.7 min (90 atoms, 12 k-points) on 16 vCPUs (AMD EPYC), summing to 72 min.", "r²SCAN single point (72 atoms, 6 k-points, spin-polarised): 4.3 min on 16 vCPUs (AMD EPYC).", "PBEsol+U single point, 5 runs (18 atoms, spin-polarised): from 7 s (36 k-points) to 74 s (144 k-points) on 4 vCPUs (Intel Xeon), summing to 2.2 min.", "PBEsol+U search for the lowest filling of the orbitals, 2 runs (18 atoms, 9 k-points, spin-polarised, light settings): 2 to 16 s each on 4 vCPUs (Intel Xeon).", "PBEsol+U relaxation (18 atoms, 36 k-points, spin-polarised, 5 steps): 7 s on 16 vCPUs (Intel Xeon).", "PBEsol+U single point with band energies, 2 runs (18 atoms, 144 k-points, spin-polarised): 10 s (bands at 61 k-points) and 14 s (bands at 47 k-points) on 16 vCPUs (Intel Xeon).", "PBEsol+U DFPT permittivity and Born charges with their ground state (18 atoms, 75 k-points, further k-points of its own for the field's response, spin-polarised): 45 s on 16 vCPUs (AMD EPYC).", "phono3py and FourPhonon, phonon Boltzmann transport with three-phonon scattering and randomly sampled four-phonon processes, after a fit of force constants to given forces (9 atoms, 1,053 three-phonon q-points): 3.5 min on 16 vCPUs (AMD EPYC).", "Together these used 22 vCPU-hours."]}}